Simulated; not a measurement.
{"formula": "BiSbO4", "space_group": "C2/c", "property": "relaxed structure and ground state", "method": {"name": "revPBE", "program": "dft", "in_general": "The crystal is relaxed with density functional theory in a plane-wave PAW code, using revPBE, a GGA functional, with spin. DFT starts from a learned potential's guess (PET-MAD or PET-OMat) where that lies near the starting structure, and from the starting structure too where the guess goes far. A few collinear magnetic orders are tried wherever a moment survives, and the relaxation keeps the starting symmetry unless such an order lowers it. All this is at 0 K, for perfectly ordered crystals, without zero-point energy, spin–orbit coupling, a Hubbard U or long-range dispersion forces.", "caveats": ["Spin–orbit coupling, which is left out, may narrow this gap. In our tests on 266 insulators with bismuth, pooled over methods from PBE and r²SCAN to hybrids and G₀W₀, it took 0.45 eV off the gap in the median, and up to 1.7."]}, "values": {"volume_Å3_per_atom": 14.32, "density_g_per_cm3": 7.63, "formation_energy_eV_per_atom": -1.167, "band_gap_eV": 2.16, "least_direct_gap_eV": 2.18, "magnetic_order": "none"}, "structure": {"cell": {"a": 12.265, "b": 4.999, "c": 5.732, "beta": 102.09}, "sites": [["Bi", "4e", 0, 0.2293, 0.25], ["Sb", "4c", 0.25, 0.25, 0], ["O", "8f", 0.0965, 0.0918, 0.9581], ["O", "8f", 0.1876, 0.4994, 0.7201]], "relaxed_in": "revPBE", "starting_structure": "a measured one from the Crystallography Open Database", "before_relaxation": {"space_group": "C2/c", "cell": {"a": 12.029, "b": 4.878, "c": 5.452, "beta": 105.29}, "sites": [["Bi", "4e", 0, 0.2375, 0.25], ["Sb", "4c", 0.25, 0.25, 0], ["O", "8f", 0.095, 0.091, 0.966], ["O", "8f", 0.188, 0.458, 0.678]]}}, "measured": ["Measured at 293 K: a = 12.029 Å, b = 4.878 Å, c = 5.452 Å and β = 105.29° (Acta Chemica Scandinavica, 1995; COD 1558107). The relaxed volume is 11.4% larger. In the measured cell, the relaxed fractional coordinates put every atom within 0.31 Å of its measured place."], "notes_on_the_results": {"notes": ["Relaxed BiSbO₄: space group C2/c, 12 atoms in the primitive cell, 14.32 Å³ per atom, 7.63 g/cm³", "Neighbours: Bi has 6 O (2 at 2.19, 2 at 2.35 and 2 at 2.71 Å). Sb has 6 O (2 at 2.01, 2 at 2.04 and 2 at 2.05 Å) [SbO₆ octahedron, angles 81 to 99°]. O1 has 1 Sb at 2.01 Å and 2 Bi at 2.19 and 2.35 Å. O2 has 2 Sb at 2.04 and 2.05 Å (137° apart) and 1 Bi at 2.71 Å. The shortest Bi–Sb distance is 3.65 Å, Bi–Bi 3.67 Å and Sb–Sb 3.80 Å.", "Formation energy: −1.167 eV per atom, from rhombohedral Bi (space group R-3m), rhombohedral Sb (space group R-3m) and O₂ molecules.", "Magnetism: no moments survive from a start with parallel spins.", "Band gap (revPBE): 2.16 eV, indirect, from Γ to a point near k = (0.75, 0, 0). The least direct gap is 2.18 eV, at a point near k = (0.67, 0, 0). Spin–orbit coupling, which is left out, may narrow this gap. In our tests on 266 insulators with bismuth, pooled over methods from PBE and r²SCAN to hybrids and G₀W₀, it took 0.45 eV off the gap in the median, and up to 1.7. Here k is in the reciprocal axes of the conventional cell."]}, "run_times": {"this_calculation": ["revPBE single point, 2 runs (12 atoms): 19 s (60 k-points, spin-polarised) and 24 s (240 k-points) on 4 vCPUs (Intel Xeon).", "revPBE relaxation, 2 runs (12 atoms, 60 k-points): 10 s (2 steps) and 23 s (9 steps) on 4 vCPUs (Intel Xeon).", "revPBE single point with band energies, 2 runs (12 atoms, 60 k-points): 8 s (bands at 17 k-points) and 19 s (bands at 130 k-points) on 4 vCPUs (Intel Xeon).", "Together these used 6.9 vCPU-minutes."]}}